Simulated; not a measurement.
{"film": "amorphous In–Ga–Zn oxide (In:Ga:Zn = 1:1:2)", "defect": "one added H", "method": "Plane-wave PAW DFT in VASP 6.6.1, with the potentials In_d, Ga_d_GW, Zn, O and H, at 450 eV, in a periodic amorphous cell of about 72 metal atoms, made self-consistent at the one k-point (¼, ¼, ¼). Each run begins with a rough one in PBEsol, which in a charged cell gives a BRMIX warning, as it starts from neutral atoms. Every run is a single point at a structure that r²SCAN relaxed in our DFT code, in a cell that a learned potential had quenched. A defect's structure is a minimum from a search about one site. It needn't be the lowest there, nor its charge the stable one. The cell has one defect for about 100 O, and a uniform background cancels any charge. Its O are matched to the perfect film's by the least movement, which also names any vacant site, and a distance from the defect is from the nearest of that site and its H. r²SCAN and LAK are meta-GGAs, and HSE06 is a screened hybrid. A quadrupole coupling, as NMR sees it, is C_Q = eQV_zz/h, where V_zz is the largest principal value in size of the electric field gradient at the nucleus, with the atoms at rest and no spin. η is that tensor's asymmetry, from 0 to 1, and near 1 the sign of C_Q means little. Q is 2.85783 for ²H, −25.58 for ¹⁷O, 772 for ¹¹⁵In, 107 for ⁷¹Ga and 122 for ⁶⁷Zn, in mb (Pyykkö, Mol. Phys. 116, 1328, 2018), the last good to 8%. The cores are frozen, so their polarisation is left out. The atoms described are any H, any hydroxyl's O, the nearest metal to any H on metal and, where electrons are trapped, the nearby metal or pair of metals whose spheres gain most s electrons in r²SCAN. Beside an H, those must also match the metals that hold the electrons in our DFT code. If that leaves no O or no metal, the most changed one is added, which is that within 4 Å whose 1s level the defect moves most, up or down. In, Ga and Zn count as bonded to O within 2.65, 2.35 and 2.5 Å, and to H within 2.45, 2.2 and 2.25, and H to O within 1.3.", "film's_making": "The film is modelled by 8 cubic, periodic and stoichiometric cells of 162 atoms, with no surface and no hydrogen of their own. A learned potential cooled each from a melt, at 30 K/ps from 1,900 to 700 K, at no pressure. Most compositions were cooled more slowly, but those like this one then tend to crystallise. r²SCAN relaxed the cells to zero pressure, though a cube keeps a shear stress of about 1 GPa, and aged them: it put a vacancy (neutral, and +2) or a proton at each O, or a hydride beside each metal atom, relaxed, undid that and relaxed again, and kept any form that was over 0.04 eV lower with no O–O or metal–metal bond. A wider search can still find lower ones. A sputtered or ALD film isn't made so, and its structure may differ.", "known_errors": "Against PySCF's r²SCAN with all electrons in 11 small molecules, the gradients at In, Ga and Zn were on average 10 to 12% too small with the usual potentials, and 2 to 4% with semicore ones, which free the next s and p shells. With either they were about 4% too small at O, and 3% too large at H. In four cells of amorphous InGaZnO₄, semicore potentials raised In's by 10%, Ga's by 9% and Zn's by 4%. No value here is corrected for that. In five defects' cells with the usual potentials, a cutoff of 600 eV or four k-points moved an element's in r²SCAN by under 1% on average. No larger cell was tried, and no second code has repeated a film.", "lab_check": "Against seven measured couplings of Zn, Ga and O in crystalline oxides and hydroxides, r²SCAN's median miss was 20%, which misses our bar of 15%, LAK's 20% and HSE06's 18%. r²SCAN's were 20 to 26% too small at three Ga, 43% at the one Zn, and up to 17% too large at three O. With semicore potentials, which we tried afterwards, its median miss was 18%. We found none at In or H, or in a film.", "series": "Quadrupole couplings: added H atoms in amorphous In–Ga–Zn oxide (In:Ga:Zn = 1:1:2)", "cell": {"name": "cell 4, site 85", "atoms_with_no_defect": "In18 Ga18 Zn36 O90", "side_Å": 12.73, "film's_density_g/cm³": 5.67}, "charge": "−1", "hydrogen_is": "H on metal", "atoms_within_4_Å_of_the_defect_or_described_below,_by_their_numbers_in_this_cell,_xyz_in_Å": "H 162: 0.00 0.00 0.00; Zn 48: -0.59 -0.40 -1.51; Zn 51: 1.01 1.50 0.43; In 7: -1.79 0.42 1.13; O 109: 1.16 0.26 2.15; O 118: -2.10 1.03 -0.89; O 97: 2.13 1.01 -1.07; O 99: -1.30 -1.56 1.61; Zn 68: 0.64 -1.61 2.12; O 144: -0.97 2.23 1.64; O 141: -1.46 -2.07 -1.49; O 145: 0.04 0.43 -3.13; O 101: 0.14 3.00 -1.17; Ga 35: -1.67 2.80 -1.31; In 8: -1.43 -3.33 0.13; In 2: 1.41 2.08 -2.74; O 148: 1.59 3.18 1.42; O 155: 2.29 -2.53 1.76; Zn 54: 3.77 0.79 -0.21", "about_this_form": ["This form came from a search for H on metal, which usually isn't the lowest at this charge: in r²SCAN a hydroxyl beside a metal–metal bond is often lower."], "nuclei": [{"nucleus": "²H of atom 162", "is": "an H on metal", "neighbours_(and_how_many_O_each_metal_has)": "Zn at 1.67 Å (3 O), Zn at 1.86 Å (5 O), In at 2.15 Å (4 O); nearest O at 2.46 and 2.50 Å", "C_Q_MHz": {"r²SCAN": 0.043, "LAK": 0.044, "HSE06": 0.045}, "η": {"r²SCAN": 0.41, "LAK": 0.44, "HSE06": 0.4}}, {"nucleus": "¹⁷O of atom 118", "is": "the most changed O within 4 Å", "neighbours_(and_how_many_O_each_metal_has)": "Ga at 1.87 Å (4 O), Zn at 1.91 Å (5 O), In at 2.13 Å (4 O), Zn at 2.16 Å (3 O)", "from_the_defect_Å": 2.5, "in_the_perfect_film": "Ga at 1.91 Å (4 O), Zn at 2.04 Å (3 O), Zn at 2.05 Å (5 O), In at 2.15 Å (4 O)", "moved_from_there_Å": 0.32, "in_the_perfect_film_in_r²SCAN": {"C_Q_MHz": 2.45, "η": 0.76}, "C_Q_MHz": {"r²SCAN": 2.94, "LAK": 2.74, "HSE06": 3.12}, "η": {"r²SCAN": 0.32, "LAK": 0.32, "HSE06": 0.36}}, {"nucleus": "⁶⁷Zn of atom 48", "is": "the nearest metal to an H on metal", "neighbours": "O at 1.88, 1.93 and 2.16 Å; H at 1.67 Å; nearest metal In at 3.00 Å", "from_the_defect_Å": 1.67, "in_the_perfect_film": "O at 1.82, 1.86 and 2.04 Å; nearest metal Zn at 2.96 Å", "moved_from_there_Å": 0.32, "in_the_perfect_film_in_r²SCAN": {"C_Q_MHz": 47.6, "η": 0.84}, "C_Q_MHz": {"r²SCAN": 30.7, "LAK": 31.6, "HSE06": 31.5}, "η": {"r²SCAN": 0.41, "LAK": 0.38, "HSE06": 0.41}}], "other_atoms_within_4_Å": {"columns": "the atom (and its neighbours), its distance from the defect in Å, C_Q in MHz in the perfect film in r²SCAN, the same here in r²SCAN, LAK and HSE06, and η here in r²SCAN", "rows": ["Zn 51 (5 O and 1 H, was 5 O) 1.86 26.1 21.3 21.9 21.9 0.82", "In 7 (4 O and 1 H, was 4 O) 2.15 -246 -174 -173 -184 0.89", "O 109 (GaZn2) 2.46 4.46 3.56 3.34 3.69 0.08", "O 97 (InZn2) 2.59 2.82 4.05 3.75 4.25 0.93", "O 99 (In3Zn) 2.59 -3.30 -2.62 -2.50 -2.72 0.64", "Zn 68 (4 O) 2.74 26.3 24.7 25.1 24.9 0.42", "O 144 (In3Zn) 2.93 -3.41 3.58 3.29 3.83 0.86", "O 141 (InZn2) 2.94 5.09 4.73 4.41 4.90 0.38", "O 145 (In2Zn2) 3.16 1.84 1.94 1.88 2.00 0.34", "O 101 (InGaZn2) 3.23 3.35 3.71 3.47 3.86 0.48", "Ga 35 (4 O) 3.51 19.0 16.3 16.3 17.1 0.28", "In 8 (6 O) 3.63 -279 -286 -284 -305 0.46", "In 2 (6 O) 3.71 197 189 188 198 0.49", "O 148 (InGaZn2) 3.83 2.79 2.98 2.85 3.09 0.60", "O 155 (Ga2Zn) 3.84 5.90 5.90 5.49 6.11 0.18", "Zn 54 (4 O) 3.85 -24.6 29.0 29.4 -30.3 1.00"]}, "run_times": ["r²SCAN ground state, with core levels and field gradients, in VASP, 2 runs (162 to 163 atoms): 566 to 636 s each on 16 vCPUs (Intel Xeon).", "LAK ground state, with core levels and field gradients, in VASP (163 atoms): 872 s on 16 vCPUs (AMD EPYC).", "HSE06 ground state, with core levels and field gradients, in VASP (163 atoms): 3,721 s on 16 vCPUs (AMD EPYC)."]}